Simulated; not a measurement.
{"formula": "Ca3Th2ZrN6", "space_group": "C2/m", "property": "effective masses", "method": {"name": "r²SCAN without spin–orbit coupling or phonons, as the bare bands' conductivity masses, averaged over each edge's carriers at 300 K", "program": "The DFT code and BoltzTraP2 26.3.1", "known_error": "We have no test on the bands of thorium, whose masses depend strongly on the functional."}, "notes": ["A carrier's mass is the harmonic mean over directions.", "The distance to the next band is the least at one k-point, among the states within 0.1 eV of the edge.", "In reality an actinide's 5f bands are much changed by spin–orbit coupling and by correlation, which are left out, so the figures for any edge that is made of them are only a rough guide.", "Coordinates of k are in the reciprocal axes of the conventional cell.", "The remaining notes are on the crystal's structure and ground state.", "The gap in r²SCAN is typically 20 to 30% too narrow, by our tests.", "With spin–orbit coupling a gap in r²SCAN is usually too narrow, so it needn't be nearer the real one than the gap without."], "structure": {"cell": {"a": 15.474, "b": 3.536, "c": 7.048, "beta": 102.35}, "sites": [["Ca", "2a", 0, 0, 0], ["Ca", "4i", 0.3429, 0, 0.6709], ["Th", "4i", 0.3361, 0, 0.1777], ["Zr", "2c", 0, 0, 0.5], ["N", "4i", 0.1479, 0, 0.5784], ["N", "4i", 0.1695, 0, 0.0678], ["N", "4i", 0.4959, 0, 0.2777]], "relaxed_in": "r²SCAN", "starting_structure": "a calculated one from the Alexandria database"}, "values": {"electron_mass_mₑ": 0.43, "electron_masses_by_direction_mₑ": {"along c": 0.3, "along b": 0.32, "normal to the bc plane": 2.0}, "electron_density_of_states_mass_mₑ": 0.56, "effective_density_of_conduction_states_at_300_K_per_cm3": 1.1e+19, "conduction_bottom_at": "zone-boundary point k = (1, 0, 0)", "distance_to_the_next_conduction_band_eV": 0.88, "hole_mass_mₑ": 2.3, "hole_masses_by_direction_mₑ": {"along b": 1.4, "at 18° from the normal to the ab plane": 2.4, "at 18° from a": 5.7}, "hole_density_of_states_mass_mₑ": 5.4, "effective_density_of_valence_states_at_300_K_per_cm3": 3.1e+20, "valence_top_at": "zone-boundary point k = (0.5, 0.5, 0)", "distance_to_the_next_valence_band_eV": 0.0}, "ground_state": {"method": "r²SCAN", "program": "dft", "energy_above_hull_meV_per_atom": 47, "magnetic_order": "none"}, "run_times": {"this_property": ["r²SCAN single point with band energies (12 atoms, 60 k-points, bands at 82 k-points): 26 s on 4 vCPUs (Intel Xeon).", "r²SCAN single point with band energies, 4 runs (12 atoms, 60 k-points): from 10 s to 17 s (both of those: bands at 320 k-points) on 16 vCPUs (Intel Xeon), summing to 53 s.", "BoltzTraP2, band interpolation and Boltzmann transport (12 atoms, 6 bands, 601 irreducible k-points): 8 s on 4 vCPUs (AMD EPYC).", "Together these used 16 vCPU-minutes."]}}